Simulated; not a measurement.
{"formula": "Ni(O2)Cl", "space_group": "P-1", "property": "magnetic ordering temperature, exchange couplings and magnons", "method": {"name": "r²SCAN linear response, with a classical Monte Carlo", "program": "The DFT code and UppASD 6.0.2"}, "notes": ["These values belong to the calculated collinear order, which may well not be the real one, and another order would have others.", "The spins are turned slightly, with all the electrons free to relax, and the energy is mapped on E = −Σ J e·e over pairs of unit vectors, so a positive J favours parallel spins.", "The response leaves out the U with which the crystal was relaxed.", "The Curie–Weiss temperature is much rougher than an ordering temperature, and can have the wrong sign where couplings compete.", "A coupling's neighbours are the number of such pairs that an atom of its first site has, on average.", "An element's sites are numbered as they come in the structure.", "The remaining notes are on the crystal's structure and ground state.", "r²SCAN+U+rVV10 can choose the wrong magnetic order, or give one to a crystal that really has none."], "caution": "Some of these results are doubtful; see the notes after them.", "structure": {"cell": {"a": 3.662, "b": 6.003, "c": 5.896, "alpha": 116.78, "beta": 98.38, "gamma": 91.62}, "sites": [["Ni", "2i", 0.22, 0.0029, 0.2531], ["Cl", "2i", 0.2119, 0.7585, 0.4772], ["O", "2i", 0.2117, 0.1813, 0.0363], ["O", "2i", 0.4771, 0.745, 1.0072]], "relaxed_in": "r²SCAN+U+rVV10 (U = 2.4 eV on Ni)", "starting_structure": "a calculated one from the Alexandria database"}, "values": {"curie_temperature_K": 142, "mean_field_temperature_K": 363, "curie_weiss_temperature_K": 363, "model_keeps_the_order": true, "magnon_bandwidth_meV": 373, "spin_wave_stiffness_meV_Å2": 176, "exchange_stiffness_pJ_per_m": 1.2, "mean_spins_with_what_they_induce_μB": {"Ni": 1.0}, "chief_couplings": [{"pair": "Ni–Ni", "distance_Å": 3.16, "neighbours": 1, "J_meV": 54.1}, {"pair": "Ni–Ni", "distance_Å": 3.32, "neighbours": 1, "J_meV": 2.1}, {"pair": "Ni–Ni", "distance_Å": 3.54, "neighbours": 1, "J_meV": 3.4}, {"pair": "Ni–Ni", "distance_Å": 3.66, "neighbours": 2, "J_meV": -0.9}, {"pair": "Ni–Ni", "distance_Å": 3.85, "neighbours": 1, "J_meV": 30.8}, {"pair": "Ni–Ni", "distance_Å": 7.38, "neighbours": 2, "J_meV": 1.3}, {"pair": "Ni–Ni", "distance_Å": 7.38, "neighbours": 1, "J_meV": 0.0}]}, "ground_state": {"method": "r²SCAN+U+rVV10", "program": "dft", "energy_above_hull_meV_per_atom": 159, "magnetic_order": "ferromagnetic", "kind_of_order_is_decided_in_this_method": false}, "notes_on_the_results": {"notes": ["An oxide or a halide without a gap is often a false metal, whose couplings can be far from the real crystal's.", "In this calculation it is a metal. The moments on Cl (0.14 μB), O1 (0.19 μB) and O2 (0.29 μB) count as induced, and not as spins. Induced moments are by Hirshfeld's partitioning.", "All of one atom's couplings add up to: Ni +93.7 meV. The model fades them out between 12 and 24 Å, and each sum is of the faded ones, though the chief couplings are given whole.", "In the model this order is stable against every small turn, so no spiral, canting or other order lies lower.", "Moments this small change their size as they turn, which the model leaves out, so the temperatures may be wrong by a factor of two or more.", "The magnons are from linear spin-wave theory without anisotropy. Their stiffness is the geometric mean of three principal values that run from 69 to 460 meV Å². The higher magnons would be broadened by the electrons' spin flips. The model holds these small moments at a fixed size, so its magnons may be far off.", "The response is on a k-mesh of 882 points, with a smearing of 0.1 eV.", "A metal's distant couplings converge slowly. In our test on 142 metals of up to 16 atoms, by the force theorem, a k-mesh 1.5 times as fine, with the couplings faded out by 36 Å, changed the mean-field temperature by a median 1%. It changed those stiffnesses and magnon speeds that we would give as values by a median 3%, and one in ten by over 14%, and it reversed the order's stability against small turns in 9 of the metals.", "The remaining notes are on the crystal's structure and ground state.", "The magnetic order is undecided, since the lowest states are too close to rank with confidence.", "The crystal's O₂ or O₃ groups have unpaired electrons, which r²SCAN+U+rVV10 spreads into a band. The superoxides of K, Rb and Cs are really insulators (Kováčik et al., 2012, arXiv:1206.1423), and this crystal may well be one too."]}, "run_times": {"this_property": ["r²SCAN single point (8 atoms, 160 k-points, spin-polarised, light settings): 36 s on 4 vCPUs (Intel Xeon).", "r²SCAN single point with exchange couplings (8 atoms, 882 k-points, spin-polarised): 14 min on 8 vCPUs (Intel Xeon).", "UppASD, classical Heisenberg Monte Carlo temperature scan with the model's ground state and spin waves (2 spins and 1,035 couplings per cell, supercells of some thousands of spins): 3.5 min on 2 vCPUs (AMD EPYC).", "Together these used 2.0 vCPU-hours."]}}